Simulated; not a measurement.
{"material": "amorphous La₃₀Zr₂₇Ta₂₅Al₁₈ oxide", "family": "amorphous high-κ oxides", "design": {"base": "Zr", "second": "La", "second_percent": 30, "third": "Al", "third_percent": 18, "fourth": "Ta", "fourth_percent": 25, "nitrogen": 0}, "nominal_atomic_percent": {"Al": 6.24, "La": 10.4, "O": 65.34, "Ta": 8.67, "Zr": 9.36}, "method": "One cell of this glass, which learned potentials quenched from the melt and DFT then relaxed. One cell's values scatter about the glass's. Springs kept the hot anions from pairing. So fast a quench leaves more disorder than a real glass has, and the composition may really crystallise or unmix. VASP then calculated the cells in r²SCAN+rVV10 at one k-point, without spin. A cell counts as relaxed if no force is over 0.15 eV/Å. A learned potential proposes how the ions follow a strain or a field, and directions in which it slides are pinned. That can leave one cell's modulus a fifth too high. The moduli are Voigt's averages, an upper bound. Neighbours are counted within 1.32 times the cation's usual distance to its three nearest anions, and their means are over the cations. The mean bond length averages each kind of bond's median. The formation energy is from the elements' crystals and molecules, whose runs had their own cutoff and k-meshes, with no correction. The electrons' responses are plain r²SCAN's. The spectrum is of independent electrons on a finer mesh, with the empty bands raised by HSE06's shift. Tauc's line is fitted where α is 30,000 to 200,000 per cm, and no gap is given where it ends well below the cells' lowest transitions. The index is at 633 nm, from ε∞ in a finite field, with that spectrum's dispersion.", "check_against_measurements": {"summary": "Against measurements on dense films and bulk glasses of oxides and oxynitrides, this method's mean error, and its root-mean-square error in a change, were: density 1% low and 5% (45 cases); Young's modulus 18% low and 21% (29 cases); index 1% high and 3% (34 cases); dielectric constant κ 3% low and 37% (76 cases); Tauc gap 13% low and 23% (31 cases, and 1 with no value). Over amorphous materials of all sorts, they were 1% high and 2% for 50 bond lengths, and 1% high and 13% for 53 coordination numbers. No formation energy or thermal conductivity was compared.", "properties": {"density": {"bar": "met", "least_change_taken_as_resolved": "12%"}, "Young's modulus": {"bar": "missed, with an error in a change of 21% (23% among films), against a bar of 11% and 64% for predicting no change", "least_change_taken_as_resolved": "26%"}, "refractive index": {"bar": "missed, with an error in a change of 4.1% among films, against a bar of 3.5% and 19% for predicting no change", "least_change_taken_as_resolved": "7%"}, "dielectric constant κ": {"bar": "missed, with an error in a change of 37% (45% among films), against a bar of 15% and 90% for predicting no change", "least_change_taken_as_resolved": "57%"}, "Tauc gap": {"bar": "missed, with an error in a change of 23%, against a bar of 9% and 39% for predicting no change", "least_change_taken_as_resolved": "26%"}, "mean bond length": {"bar": "missed, with an error in a change of 2.7% among films, against a bar of 2% and 22% for predicting no change", "least_change_taken_as_resolved": "4%"}, "mean coordination number": {"bar": "missed, with an error in a change of 13% (15% among films), against a bar of 10% and 69% for predicting no change", "least_change_taken_as_resolved": "17%"}}}, "known_limit": "In the comparison with measurements, five of nine films with much La or Zr had a calculated κ of 1.6 to 1.8 times the measured one, though two of LaLuO₃ had a third too little. So a rise in κ that comes from adding either may not be real.", "atoms_in_the_cell": {"Al": 7, "La": 10, "O": 66, "Ta": 9, "Zr": 9}, "density_g_per_cm3": 5.989, "youngs_modulus_gpa": 90.537, "mean_coordination": 5.971, "mean_bond_length_angstrom": 2.176, "formation_energy_ev_per_atom": -3.452, "static_dielectric_constant": 18.615, "refractive_index": 2.008, "tauc_gap_ev": 5.146, "bulk_modulus_gpa": 83.683, "shear_modulus_gpa": 34.303, "electronic_dielectric_constant": 3.908, "hse06_gap_between_levels_at_gamma_ev": 4.807, "failures": [], "structure_from_the_learned_potential": {"cubic_cell_side_angstrom": 11.275, "positions_angstrom": {"Al": [[6.033, 9.664, 8.595], [5.106, 10.894, 3.075], [5.252, 8.04, 3.529], [0.296, 7.761, 10.791], [0.022, 0.413, 4.917], [8.671, 8.617, 10.751], [6.454, 10.027, 5.971]], "La": [[0.392, 3.746, 5.926], [6.588, 5.467, 1.451], [9.851, 3.605, 10.216], [10.857, 6.952, 2.455], [3.513, 0.337, 5.893], [2.507, 3.116, 0.587], [1.978, 10.327, 0.887], [4.321, 7.459, 6.983], [6.096, 1.361, 10.973], [8.387, 10.567, 2.927]], "O": [[8.471, 10.194, 0.485], [2.587, 7.238, 8.834], [8.478, 2.589, 8.336], [3.241, 4.501, 8.074], [0.947, 9.277, 10.195], [6.183, 9.348, 2.537], [7.333, 10.321, 7.592], [7.042, 3.738, 3.548], [2.44, 8.661, 6.376], [1.527, 1.907, 6.896], [10.401, 0.072, 3.424], [10.903, 0.128, 0.773], [4.923, 9.944, 7.221], [6.45, 3.389, 6.28], [9.573, 4.901, 7.856], [6.504, 0.836, 2.289], [0.076, 6.382, 9.692], [5.802, 11.103, 4.783], [9.283, 9.935, 9.417], [8.023, 5.538, 5.342], [6.559, 6.695, 3.525], [0.1, 3.129, 0.715], [8.523, 1.571, 10.914], [7.87, 5.135, 10.794], [10.876, 1.096, 9.437], [6.03, 7.887, 8.653], [1.494, 10.723, 4.969], [4.913, 5.305, 6.482], [9.403, 2.673, 2.626], [2.629, 1.725, 9.993], [5.924, 10.278, 10.24], [9.186, 8.222, 3.373], [4.168, 6.846, 4.468], [8.79, 5.454, 2.312], [5.139, 3.006, 1.126], [3.835, 8.661, 10.972], [2.893, 5.288, 1.822], [0.713, 5.932, 7.215], [8.636, 7.328, 9.356], [3.929, 9.455, 3.687], [0.736, 3.607, 8.889], [4.258, 2.142, 7.006], [2.443, 5.116, 10.559], [4.633, 4.355, 3.572], [9.034, 7.785, 6.616], [10.357, 0.018, 6.356], [5.276, 6.009, 10.627], [4.539, 10.714, 1.237], [2.04, 11.006, 8.234], [5.506, 2.935, 9.353], [8.18, 9.793, 5.289], [4.749, 7.445, 1.709], [1.848, 1.228, 1.742], [4.091, 1.134, 3.536], [0.434, 2.033, 4.285], [6.091, 8.345, 5.32], [10.066, 7.961, 0.352], [11.048, 8.727, 7.718], [1.576, 6.901, 3.894], [7.028, 7.971, 0.03], [2.266, 4.28, 4.753], [10.693, 4.998, 4.055], [6.863, 5.095, 8.191], [9.234, 3.212, 5.554], [1.044, 9.204, 2.624], [1.495, 7.341, 0.703]], "Ta": [[5.437, 9.109, 0.582], [1.335, 1.479, 8.691], [1.73, 5.343, 8.782], [6.897, 6.326, 9.605], [8.201, 3.798, 7.041], [2.95, 5.555, 3.694], [9.64, 0.093, 10.695], [4.98, 3.63, 7.713], [9.051, 4.143, 3.667]], "Zr": [[2.084, 8.919, 4.266], [3.334, 6.694, 0.222], [11.23, 1.678, 2.292], [9.308, 9.881, 7.142], [1.617, 9.053, 8.253], [8.048, 7.641, 4.838], [10.196, 6.787, 7.961], [6.026, 5.119, 4.859], [5.465, 2.433, 2.989]]}}, "structure_relaxed_by_dft": {"cubic_cell_side_angstrom": 11.212, "positions_angstrom": {"Al": [[5.952, 9.629, 8.517], [5.062, 10.878, 3.031], [5.185, 8.057, 3.513], [0.245, 7.743, 10.724], [0.093, 0.36, 4.977], [8.581, 8.582, 10.69], [6.394, 10.009, 5.918]], "La": [[0.472, 3.733, 5.858], [6.498, 5.475, 1.429], [9.828, 3.589, 10.204], [10.817, 6.887, 2.445], [3.484, 0.369, 5.809], [2.513, 3.089, 0.628], [1.962, 10.148, 0.997], [4.287, 7.342, 6.979], [6.068, 1.371, 10.879], [8.378, 10.603, 2.905]], "O": [[8.318, 10.152, 0.471], [2.561, 7.229, 8.943], [8.468, 2.485, 8.31], [3.336, 4.712, 8.065], [0.878, 9.281, 10.174], [6.155, 9.325, 2.521], [7.262, 10.279, 7.535], [7.04, 3.584, 3.584], [2.399, 8.491, 6.43], [1.442, 1.824, 6.817], [10.414, 11.209, 3.497], [10.757, 0.046, 0.887], [4.85, 9.912, 7.146], [6.45, 3.332, 6.25], [9.531, 4.839, 7.862], [6.445, 0.88, 2.239], [0.049, 6.344, 9.646], [5.771, 11.105, 4.731], [9.2, 9.894, 9.377], [8.111, 5.5, 5.233], [6.479, 6.681, 3.536], [0.103, 3.112, 0.77], [8.49, 1.598, 10.885], [7.807, 5.067, 10.684], [10.883, 1.092, 9.485], [5.971, 7.857, 8.586], [1.524, 10.554, 5.029], [4.835, 5.249, 6.229], [9.29, 2.469, 2.616], [2.697, 1.831, 9.9], [5.873, 10.23, 10.16], [9.127, 8.179, 3.305], [3.912, 7.066, 4.391], [8.718, 5.328, 2.266], [5.095, 3.043, 1.063], [3.789, 8.658, 10.922], [2.8, 5.301, 1.824], [0.714, 5.912, 7.159], [8.573, 7.306, 9.277], [3.88, 9.505, 3.622], [0.784, 3.588, 8.78], [4.097, 2.256, 6.912], [2.364, 5.063, 10.543], [4.735, 4.523, 3.411], [9.003, 7.749, 6.539], [10.323, 0.025, 6.398], [5.213, 5.981, 10.535], [4.514, 10.706, 1.209], [2.102, 10.973, 8.242], [5.528, 2.916, 9.22], [8.123, 9.767, 5.236], [4.711, 7.436, 1.684], [1.841, 1.146, 1.692], [4.033, 1.192, 3.493], [0.51, 1.959, 4.28], [6.019, 8.333, 5.282], [9.963, 7.916, 0.359], [10.977, 8.683, 7.727], [1.445, 6.718, 4.011], [6.967, 7.882, 0.011], [2.402, 4.126, 4.695], [10.745, 4.769, 3.87], [6.804, 5.108, 8.053], [9.241, 3.159, 5.529], [1.032, 9.011, 2.73], [1.457, 7.343, 0.693]], "Ta": [[5.417, 9.093, 0.578], [1.36, 1.508, 8.657], [1.714, 5.357, 8.76], [6.857, 6.296, 9.531], [8.206, 3.712, 7.033], [2.943, 5.522, 3.687], [9.582, 0.096, 10.667], [4.956, 3.662, 7.623], [9.045, 4.013, 3.603]], "Zr": [[2.138, 8.709, 4.335], [3.289, 6.681, 0.177], [11.197, 1.616, 2.326], [9.245, 9.828, 7.125], [1.618, 9.053, 8.261], [7.986, 7.652, 4.773], [10.131, 6.748, 7.883], [6.153, 5.021, 4.809], [5.411, 2.457, 2.934]]}}, "run_times": ["melt and quench on the learned potential PET-MAD-S 1.6 (with VASP's single points, to correct its pressure), 6 runs (98 to 101 atoms): 7,258 to 11,271 s each on 4 vCPUs (AMD EPYC).", "r²SCAN+rVV10 relaxation in VASP, 6 runs (98 to 101 atoms): 764 to 1,901 s each on 16 vCPUs (AMD EPYC).", "r²SCAN response to a field in VASP, 4 runs (98 to 101 atoms): 1,884 to 4,570 s each on 16 vCPUs (AMD EPYC, Intel Xeon).", "r²SCAN+rVV10 force constants in VASP, 4 runs (98 to 101 atoms): 658 to 1,264 s each on 16 vCPUs (AMD EPYC, Intel Xeon).", "r²SCAN+rVV10 elastic constants in VASP, 6 runs (98 to 101 atoms): 1,264 to 3,439 s each on 16 vCPUs (AMD EPYC).", "HSE06 levels in VASP, 4 runs (98 to 101 atoms): 418 to 577 s each on 16 vCPUs (AMD EPYC).", "r²SCAN optical spectrum in VASP, 4 runs (98 to 101 atoms): 724 to 1,435 s each on 16 vCPUs (AMD EPYC).", "r²SCAN response to a field in VASP (again, by damped steps, as the Born charges had missed their sum rule) (98 atoms): 2,878 s on 16 vCPUs (Intel Xeon)."]}